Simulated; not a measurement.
{"pair": "Mg–Os", "atomic_numbers": [12, 76], "series": ["Short-range repulsion between Mg and another atom", "Short-range repulsion between Os and another atom"], "about": "The energy of two neutral atoms as they're pushed together, over that of the separate atoms in the same method. It sets how an ion scatters and slows in plasma etching, sputtering and implantation. Each value is that of the lowest electronic state found with the nuclei at rest. A real collision can be too fast to stay in that state, and can eject electrons, and in a solid the neighbours change the last few eV.", "method": "All-electron calculations in PySCF, spin-unrestricted, with scalar relativity (spin-free X2C), Gaussian nuclei, density fitting and no spin–orbit coupling. The basis is Dyall's uncontracted all-electron triple-zeta one, to which we added even-tempered diffuse functions, and d and f functions in its gaps. It has no counterpoise correction. Of the functionals, r²SCAN is the main one, and only ωB97M-V has a term for dispersion.", "search": "At each distance r²SCAN searched the spins and the numbers of filled σ, π, δ and φ orbitals, in the like double-zeta basis, with real orbitals and the symmetry C2v. It moved one electron at a time, tried the neighbouring distances' configurations and orbitals, and tried opposite spins on the two atoms. The other methods ranked up to twelve of its configurations within 2 eV of its lowest, in that basis. Its own lowest few and each of theirs were then run in the triple-zeta basis, where each method gives its lowest. They all start from r²SCAN's orbitals, so they can miss a state that it puts higher or lacks, as where Hartree–Fock would part the two spins further, or slide into another of the same symmetry. No solution's stability was tested, so one may be a saddle point, and too high. For each free atom, up to eight within 2 eV were run in every method. A d-block atom was also run from every high-spin filling of its s and d orbitals, and of their hybrids. Under about 100 eV, Hartree–Fock then made a like search of its own for the pair, and gives the lower of its two results. MP2 and CCSD(T) weren't run on that search's states.", "correlated_methods": "CCSD(T) is unrestricted MP2 in the triple-zeta basis, plus the difference between CCSD(T) and MP2 in the double-zeta one, without its highest empty orbitals. For the pair it's the lowest over the configurations that are lowest in r²SCAN, ωB97M-V or MP2. A run with an amplitude over 0.6 has broken down, and isn't counted, for the pair or for an atom. CCSD(T) also needs the same Hartree–Fock determinant in both bases. So under 100 eV it isn't given where a jump in the difference between their MP2 correlation energies suggests otherwise, as at about 0.2% of points. MP2 and CCSD(T) correlate the outer 10 of the 88 electrons, and are given only at distances where a gap still lies between those and the rest. In MP2 tests of four heavy pairs that freeze shallow shells, that raised the repulsion by up to 4% at 20 to 110 eV, and by up to 16% at a few eV.", "formulas": "ZBL, Kr–C and Molière aren't calculations of this pair. They're the general screened Coulomb formulas that simulators of sputtering and implantation use, with the last two on Firsov's screening length, as in SDTrimSP's manual (Mutzke et al., report IPP 2019-02).", "numerical_checks": "A sample of 89 pairs was searched again, about twice as widely. Atoms with open d shells are the hardest to search, and there is one such atom in 39 of those pairs, and two in 14. Of the sample's 1845 distances, the second search was over 0.05 eV lower at 5 (at worst by 0.08 eV, for Mg–La at 2.2 Å, or 4% of its energy of 2.11 eV), and the first at 4 (at worst by 0.12 eV, for Br–Zr at 2 Å, or 7.1% of its energy of -1.67 eV). At 24 test geometries of 12 pairs, a much finer grid, exact integrals on the same density, and dropping fewer nearly dependent functions each moved r²SCAN's repulsion by at most 0.004 eV, and at most 0.7%.", "lab_check": "This sort of pair hasn't been checked against measurements, which we have only for pairs of noble gases. Pairs of noble gases missed our check against 26 curves of 14 pairs, which were fitted to the scattering of fast beams between 1954 and 1974, and mostly come from one review (Leonas, Sov. Phys. Usp. 15, 266 (1973)). At the middles of those curves, from 0.4 to 78 eV, r²SCAN's closest approach is off by a mean 5.4% (the mark was 5%, the signed mean is +3.7% and the worst 13%), CCSD(T)'s by 5.4% and the ZBL formula's by 9.7%. In its changes between pairs, of a mean 0.61 Å, r²SCAN is off by 21% (the mark was a third), with the right sign in 219 of the 222 over 0.1 Å.", "doubts": ["All the methods lack spin–orbit coupling, which is strong in Os. In rough tests of six pairs with W, Pt, Pb or Bi (smeared r²SCAN without spin, in the double-zeta basis), it raised the repulsion by 8 to 48% at 2 to 5 eV, and moved it by up to 5% near 35 eV, and by at most 0.6% over 200 eV. So the last few eV are probably too low, and the free atom's spin needn't be the real one's.", "Some of these results are doubtful; see the notes after them."], "free_atoms_in_r²SCAN": {"Mg": {"spin": 0, "highest_filled_level_eV": -4.82}, "Os": {"spin": 4, "highest_filled_level_eV": -5.02}}, "energies_eV": [{"distance_Å": 0.25, "r²SCAN": 8631.5, "LDA": 8618.0, "PBE0": 8629.1, "ωB97M-V": 8632.4, "Hartree–Fock": 8635.8, "ZBL": 9356.0, "Kr–C": 8769.8, "Molière": 8851.3}, {"distance_Å": 0.3, "r²SCAN": 5492.8, "LDA": 5482.3, "PBE0": 5490.9, "ωB97M-V": 5493.3, "Hartree–Fock": 5494.9, "ZBL": 6052.0, "Kr–C": 5674.0, "Molière": 5953.0}, {"distance_Å": 0.35, "r²SCAN": 3675.7, "LDA": 3666.5, "PBE0": 3674.4, "ωB97M-V": 3676.3, "Hartree–Fock": 3678.8, "ZBL": 4087.3, "Kr–C": 3824.8, "Molière": 4188.2}, {"distance_Å": 0.4, "r²SCAN": 2560.8, "LDA": 2552.3, "PBE0": 2559.7, "ωB97M-V": 2561.5, "Hartree–Fock": 2564.8, "ZBL": 2855.0, "Kr–C": 2660.8, "Molière": 3040.5}, {"distance_Å": 0.45, "r²SCAN": 1831.1, "LDA": 1823.4, "PBE0": 1830.2, "ωB97M-V": 1831.8, "Hartree–Fock": 1835.5, "ZBL": 2048.9, "Kr–C": 1898.5, "Molière": 2257.5}, {"distance_Å": 0.5, "r²SCAN": 1327.5, "LDA": 1320.9, "PBE0": 1326.8, "ωB97M-V": 1328.3, "Hartree–Fock": 1331.6, "ZBL": 1503.3, "Kr–C": 1383.5, "Molière": 1704.1}, {"distance_Å": 0.6, "r²SCAN": 727.7, "LDA": 722.7, "PBE0": 727.4, "ωB97M-V": 728.5, "Hartree–Fock": 730.7, "ZBL": 852.4, "Kr–C": 772.9, "Molière": 1005.5}, {"distance_Å": 0.7, "r²SCAN": 427.1, "LDA": 423.4, "PBE0": 427.2, "ωB97M-V": 428.4, "Hartree–Fock": 430.0, "ZBL": 509.3, "Kr–C": 455.0, "Molière": 612.7}, {"distance_Å": 0.8, "r²SCAN": 264.4, "LDA": 261.2, "PBE0": 264.6, "ωB97M-V": 265.7, "Hartree–Fock": 267.6, "ZBL": 316.3, "Kr–C": 278.5, "Molière": 381.6}, {"distance_Å": 0.9, "r²SCAN": 167.9, "LDA": 164.5, "PBE0": 168.1, "ωB97M-V": 169.0, "Hartree–Fock": 172.7, "MP2": 171.5, "CCSD(T)": 170.8, "ZBL": 202.5, "Kr–C": 175.5, "Molière": 241.6}, {"distance_Å": 1.0, "r²SCAN": 106.7, "LDA": 103.6, "PBE0": 106.8, "ωB97M-V": 107.5, "Hartree–Fock": 111.6, "MP2": 108.6, "CCSD(T)": 108.9, "ZBL": 132.9, "Kr–C": 113.1, "Molière": 154.9}, {"distance_Å": 1.1, "r²SCAN": 67.9, "LDA": 65.24, "PBE0": 68.07, "ωB97M-V": 68.68, "Hartree–Fock": 72.34, "MP2": 69.33, "CCSD(T)": 69.74, "ZBL": 89.03, "Kr–C": 74.04, "Molière": 100.3}, {"distance_Å": 1.2, "r²SCAN": 43.68, "LDA": 41.38, "PBE0": 43.86, "ωB97M-V": 44.39, "Hartree–Fock": 47.73, "MP2": 44.71, "CCSD(T)": 45.12, "ZBL": 60.79, "Kr–C": 49.11, "Molière": 65.53}, {"distance_Å": 1.3, "r²SCAN": 28.7, "LDA": 26.69, "PBE0": 28.9, "ωB97M-V": 29.34, "Hartree–Fock": 32.2, "MP2": 29.45, "CCSD(T)": 29.81, "ZBL": 42.21, "Kr–C": 32.91, "Molière": 43.1}, {"distance_Å": 1.4, "r²SCAN": 19.04, "LDA": 17.65, "PBE0": 19.46, "ωB97M-V": 20.0, "Hartree–Fock": 22.36, "MP2": 20.03, "CCSD(T)": 20.31, "ZBL": 29.77, "Kr–C": 22.22, "Molière": 28.51}, {"distance_Å": 1.5, "r²SCAN": 12.45, "LDA": 11.29, "PBE0": 12.86, "ωB97M-V": 13.35, "Hartree–Fock": 15.31, "MP2": 13.41, "CCSD(T)": 13.61, "ZBL": 21.3, "Kr–C": 15.11, "Molière": 18.96}, {"distance_Å": 1.6, "r²SCAN": 8.068, "LDA": 7.075, "PBE0": 8.474, "ωB97M-V": 8.943, "Hartree–Fock": 10.57, "MP2": 8.857, "CCSD(T)": 9.092, "ZBL": 15.44, "Kr–C": 10.33, "Molière": 12.66}, {"distance_Å": 1.8, "r²SCAN": 3.112, "LDA": 1.955, "PBE0": 3.435, "ωB97M-V": 3.783, "Hartree–Fock": 5.045, "MP2": 3.701, "CCSD(T)": 3.956, "ZBL": 8.395, "Kr–C": 4.886, "Molière": 5.714}, {"distance_Å": 2.0, "r²SCAN": 0.368, "LDA": 0.075, "PBE0": 0.769, "ωB97M-V": 1.363, "Hartree–Fock": 2.256, "MP2": 1.188, "CCSD(T)": 1.256, "ZBL": 4.748, "Kr–C": 2.344, "Molière": 2.611}, {"distance_Å": 2.2, "r²SCAN": -0.881, "LDA": -1.082, "PBE0": -0.493, "ωB97M-V": 0.139, "Hartree–Fock": 0.891, "MP2": -0.102, "CCSD(T)": -0.063, "ZBL": 2.772, "Kr–C": 1.136, "Molière": 1.205}, {"distance_Å": 2.4, "r²SCAN": -1.32, "LDA": -1.45, "PBE0": -0.95, "ωB97M-V": -0.309, "Hartree–Fock": 0.316, "MP2": -0.582, "CCSD(T)": -0.556, "ZBL": 1.658, "Kr–C": 0.556, "Molière": 0.561}], "closest_approach": {"about": "The turning point of a head-on collision with that energy in the centre-of-mass frame, by interpolating each method's energies.", "values": [{"energy_eV": 1, "distance_Å": {"r²SCAN": 1.939, "LDA": 1.884, "PBE0": 1.975, "ωB97M-V": 2.044, "Hartree–Fock": 2.176, "MP2": 2.021, "CCSD(T)": 2.028, "ZBL": 2.605, "Kr–C": 2.236, "Molière": 2.248}, "formulas'_errors_in_%_of_r²SCAN's_distance": {"ZBL": 34.4, "Kr–C": 15.3, "Molière": 16.0}, "of_the_methods_but_Hartree–Fock": {"spread_in_%_of_r²SCAN's_distance": 8.3, "against_ZBL": "all stop the atoms closer together"}}, {"energy_eV": 3, "distance_Å": {"r²SCAN": 1.806, "LDA": 1.74, "PBE0": 1.825, "ωB97M-V": 1.85, "Hartree–Fock": 1.932, "MP2": 1.843, "CCSD(T)": 1.857, "ZBL": 2.17, "Kr–C": 1.932, "Molière": 1.964}, "formulas'_errors_in_%_of_r²SCAN's_distance": {"ZBL": 20.1, "Kr–C": 7.0, "Molière": 8.8}, "of_the_methods_but_Hartree–Fock": {"spread_in_%_of_r²SCAN's_distance": 6.4, "against_ZBL": "all stop the atoms closer together"}}, {"energy_eV": 10, "distance_Å": {"r²SCAN": 1.551, "LDA": 1.527, "PBE0": 1.561, "ωB97M-V": 1.573, "Hartree–Fock": 1.615, "MP2": 1.571, "CCSD(T)": 1.577, "ZBL": 1.741, "Kr–C": 1.608, "Molière": 1.659}, "formulas'_errors_in_%_of_r²SCAN's_distance": {"ZBL": 12.3, "Kr–C": 3.7, "Molière": 7.0}, "of_the_methods_but_Hartree–Fock": {"spread_in_%_of_r²SCAN's_distance": 3.2, "against_ZBL": "all stop the atoms closer together"}}, {"energy_eV": 30, "distance_Å": {"r²SCAN": 1.289, "LDA": 1.273, "PBE0": 1.291, "ωB97M-V": 1.294, "Hartree–Fock": 1.319, "MP2": 1.295, "CCSD(T)": 1.298, "ZBL": 1.398, "Kr–C": 1.323, "Molière": 1.388}, "formulas'_errors_in_%_of_r²SCAN's_distance": {"ZBL": 8.4, "Kr–C": 2.6, "Molière": 7.6}, "of_the_methods_but_Hartree–Fock": {"spread_in_%_of_r²SCAN's_distance": 2.0, "against_ZBL": "all stop the atoms closer together"}}, {"energy_eV": 100, "distance_Å": {"r²SCAN": 1.014, "LDA": 1.008, "PBE0": 1.015, "ωB97M-V": 1.016, "Hartree–Fock": 1.025, "MP2": 1.018, "CCSD(T)": 1.019, "ZBL": 1.07, "Kr–C": 1.029, "Molière": 1.101}, "formulas'_errors_in_%_of_r²SCAN's_distance": {"ZBL": 5.5, "Kr–C": 1.4, "Molière": 8.5}, "of_the_methods_but_Hartree–Fock": {"spread_in_%_of_r²SCAN's_distance": 1.1, "against_ZBL": "all stop the atoms closer together"}}, {"energy_eV": 300, "distance_Å": {"r²SCAN": 0.773, "LDA": 0.771, "PBE0": 0.773, "ωB97M-V": 0.774, "Hartree–Fock": 0.775, "ZBL": 0.812, "Kr–C": 0.784, "Molière": 0.852}, "formulas'_errors_in_%_of_r²SCAN's_distance": {"ZBL": 5.0, "Kr–C": 1.5, "Molière": 10.3}, "of_the_methods_but_Hartree–Fock": {"spread_in_%_of_r²SCAN's_distance": 0.4, "against_ZBL": "all stop the atoms closer together"}}, {"energy_eV": 1000, "distance_Å": {"r²SCAN": 0.546, "LDA": 0.545, "PBE0": 0.546, "ωB97M-V": 0.546, "Hartree–Fock": 0.546, "ZBL": 0.571, "Kr–C": 0.554, "Molière": 0.601}, "formulas'_errors_in_%_of_r²SCAN's_distance": {"ZBL": 4.6, "Kr–C": 1.6, "Molière": 10.2}, "of_the_methods_but_Hartree–Fock": {"spread_in_%_of_r²SCAN's_distance": 0.2, "against_ZBL": "all stop the atoms closer together"}}, {"energy_eV": 3000, "distance_Å": {"r²SCAN": 0.3776, "LDA": 0.3772, "PBE0": 0.3775, "ωB97M-V": 0.3776, "Hartree–Fock": 0.3777, "ZBL": 0.3928, "Kr–C": 0.383, "Molière": 0.4022}, "formulas'_errors_in_%_of_r²SCAN's_distance": {"ZBL": 4.0, "Kr–C": 1.5, "Molière": 6.5}, "of_the_methods_but_Hartree–Fock": {"spread_in_%_of_r²SCAN's_distance": 0.1, "against_ZBL": "all stop the atoms closer together"}}]}, "momentum_transfer_cross_section": {"about": "The classical scattering integral of 1 − cos θ over the impact area, at that energy in the centre-of-mass frame, by our own quadrature. A calculated curve counts only where it's positive, so the pair's attraction is left out. The nuclear stopping is the energy that the moving atom loses to one at rest, integrated over the impact area, and so is that area times half its loss in a head-on collision. It's for the elements' mean masses, and leaves out electronic stopping.", "values": [{"energy_eV": 100, "area_Å²": {"r²SCAN": 3.76, "LDA": 3.7, "PBE0": 3.76, "ωB97M-V": 3.77, "Hartree–Fock": 3.86, "MP2": 3.79, "CCSD(T)": 3.8, "ZBL": 4.24, "Kr–C": 3.89, "Molière": 4.39}, "formulas'_errors_in_%_of_r²SCAN's_area": {"ZBL": 12.5, "Kr–C": 3.4, "Molière": 16.7}, "nuclear_stopping": {"Mg on Os": {"energy_in_the_laboratory_eV": 113, "eV_Å²": {"r²SCAN": 85.3, "ZBL": 96.0}}, "Os on Mg": {"energy_in_the_laboratory_eV": 883, "eV_Å²": {"r²SCAN": 667.0, "ZBL": 751.0}}}}, {"energy_eV": 300, "area_Å²": {"r²SCAN": 2.29, "LDA": 2.27, "PBE0": 2.29, "ωB97M-V": 2.29, "Hartree–Fock": 2.31, "ZBL": 2.51, "Kr–C": 2.34, "Molière": 2.73}, "formulas'_errors_in_%_of_r²SCAN's_area": {"ZBL": 9.6, "Kr–C": 2.2, "Molière": 19.5}, "nuclear_stopping": {"Mg on Os": {"energy_in_the_laboratory_eV": 338, "eV_Å²": {"r²SCAN": 155.0, "ZBL": 170.0}}, "Os on Mg": {"energy_in_the_laboratory_eV": 2648, "eV_Å²": {"r²SCAN": 1220.0, "ZBL": 1330.0}}}}, {"energy_eV": 1000, "area_Å²": {"r²SCAN": 1.18, "LDA": 1.17, "PBE0": 1.18, "ωB97M-V": 1.18, "Hartree–Fock": 1.18, "ZBL": 1.29, "Kr–C": 1.22, "Molière": 1.44}, "formulas'_errors_in_%_of_r²SCAN's_area": {"ZBL": 9.9, "Kr–C": 3.4, "Molière": 22.6}, "nuclear_stopping": {"Mg on Os": {"energy_in_the_laboratory_eV": 1128, "eV_Å²": {"r²SCAN": 267.0, "ZBL": 293.0}}, "Os on Mg": {"energy_in_the_laboratory_eV": 8827, "eV_Å²": {"r²SCAN": 2090.0, "ZBL": 2290.0}}}}, {"energy_eV": 3000, "area_Å²": {"r²SCAN": 0.592, "LDA": 0.591, "PBE0": 0.592, "ωB97M-V": 0.592, "Hartree–Fock": 0.593, "ZBL": 0.642, "Kr–C": 0.609, "Molière": 0.697}, "formulas'_errors_in_%_of_r²SCAN's_area": {"ZBL": 8.3, "Kr–C": 2.7, "Molière": 17.6}, "nuclear_stopping": {"Mg on Os": {"energy_in_the_laboratory_eV": 3383, "eV_Å²": {"r²SCAN": 403.0, "ZBL": 436.0}}, "Os on Mg": {"energy_in_the_laboratory_eV": 26480, "eV_Å²": {"r²SCAN": 3150.0, "ZBL": 3410.0}}}}]}, "electronic_states": {"about": "In r²SCAN. The screening is the energy as a share of the bare nuclei's repulsion. The spin is the excess of electrons with one spin over those with the other, or 2S. Where S² is well over S(S + 1), the determinant mixes several spin states, and its spin needn't be the true ground state's. Other methods' spins are given where their lowest configuration's differs. A dipole is positive if the second atom's end is. The next configuration's energy is over the lowest's, and is given only where one that was run lies within 1 eV. It has to differ in its numbers of σ, π, δ or φ electrons, or of doubly filled orbitals.", "values": [{"distance_Å": 0.25, "screening": 0.164, "electrons": "32 σ, 36 π, 16 δ, 4 φ", "spin": 0, "S²": 0.0, "highest_filled_level_eV": -6.43, "dipole_D": 2.25, "starts_tried": 6}, {"distance_Å": 0.3, "screening": 0.125, "electrons": "32 σ, 36 π, 16 δ, 4 φ", "spin": 0, "S²": 0.0, "highest_filled_level_eV": -6.51, "dipole_D": 1.7, "starts_tried": 5}, {"distance_Å": 0.35, "screening": 0.098, "electrons": "32 σ, 36 π, 16 δ, 4 φ", "spin": 0, "S²": 0.0, "highest_filled_level_eV": -6.65, "dipole_D": 1.5, "starts_tried": 5}, {"distance_Å": 0.4, "screening": 0.078, "electrons": "32 σ, 36 π, 16 δ, 4 φ", "spin": 0, "S²": 0.0, "highest_filled_level_eV": -6.73, "dipole_D": 0.47, "starts_tried": 5}, {"distance_Å": 0.45, "screening": 0.0627, "electrons": "32 σ, 36 π, 16 δ, 4 φ", "spin": 0, "S²": 0.0, "highest_filled_level_eV": -6.11, "dipole_D": -1.03, "starts_tried": 8}, {"distance_Å": 0.5, "screening": 0.0505, "electrons": "32 σ, 36 π, 16 δ, 4 φ", "spin": 0, "S²": 0.0, "highest_filled_level_eV": -5.99, "dipole_D": 1.22, "starts_tried": 9}, {"distance_Å": 0.6, "screening": 0.0332, "electrons": "32 σ, 36 π, 16 δ, 4 φ", "spin": 0, "S²": 0.0, "highest_filled_level_eV": -5.0, "dipole_D": 3.11, "spin_in_other_methods": {"Hartree–Fock": 2}, "next_configuration_eV": 0.27, "starts_tried": 15}, {"distance_Å": 0.7, "screening": 0.0228, "electrons": "32 σ, 36 π, 16 δ, 4 φ", "spin": 0, "S²": 1.83, "highest_filled_level_eV": -4.64, "dipole_D": 0.58, "next_configuration_eV": 0.47, "starts_tried": 20}, {"distance_Å": 0.8, "screening": 0.0161, "electrons": "32 σ, 36 π, 16 δ, 4 φ", "spin": 0, "S²": 1.72, "highest_filled_level_eV": -4.6, "dipole_D": 0.26, "next_configuration_eV": 0.51, "starts_tried": 20}, {"distance_Å": 0.9, "screening": 0.0115, "electrons": "32 σ, 36 π, 16 δ, 4 φ", "spin": 0, "S²": 0.57, "highest_filled_level_eV": -3.71, "dipole_D": -1.11, "spin_in_other_methods": {"Hartree–Fock": 2}, "next_configuration_eV": 0.32, "starts_tried": 20}, {"distance_Å": 1.0, "screening": 0.00812, "electrons": "32 σ, 36 π, 16 δ, 4 φ", "spin": 0, "S²": 0.0, "highest_filled_level_eV": -3.85, "dipole_D": -1.95, "starts_tried": 15}, {"distance_Å": 1.1, "screening": 0.00569, "electrons": "32 σ, 36 π, 16 δ, 4 φ", "spin": 0, "S²": 0.0, "highest_filled_level_eV": -4.18, "dipole_D": -1.93, "starts_tried": 15}, {"distance_Å": 1.2, "screening": 0.00399, "electrons": "32 σ, 36 π, 16 δ, 4 φ", "spin": 0, "S²": 0.0, "highest_filled_level_eV": -3.74, "dipole_D": -1.79, "next_configuration_eV": 0.91, "starts_tried": 15}, {"distance_Å": 1.3, "screening": 0.00284, "electrons": "32 σ, 36 π, 16 δ, 4 φ", "spin": 0, "S²": 0.0, "highest_filled_level_eV": -3.53, "dipole_D": -1.68, "spin_in_other_methods": {"Hartree–Fock": 2}, "next_configuration_eV": 0.33, "starts_tried": 18}, {"distance_Å": 1.4, "screening": 0.00203, "electrons": "33 σ, 36 π, 15 δ, 4 φ", "spin": 2, "S²": 2.01, "highest_filled_level_eV": -4.09, "dipole_D": -0.26, "spin_in_other_methods": {"MP2": 0, "CCSD(T)": 0}, "next_configuration_eV": 0.44, "starts_tried": 15}, {"distance_Å": 1.5, "screening": 0.00142, "electrons": "33 σ, 36 π, 15 δ, 4 φ", "spin": 2, "S²": 2.03, "highest_filled_level_eV": -3.87, "dipole_D": -1.86, "spin_in_other_methods": {"Hartree–Fock": 4}, "next_configuration_eV": 0.87, "starts_tried": 16}, {"distance_Å": 1.6, "screening": 0.000983, "electrons": "33 σ, 36 π, 15 δ, 4 φ", "spin": 2, "S²": 2.07, "highest_filled_level_eV": -3.6, "dipole_D": -2.01, "spin_in_other_methods": {"Hartree–Fock": 4}, "next_configuration_eV": 0.57, "starts_tried": 18}, {"distance_Å": 1.8, "screening": 0.000427, "electrons": "33 σ, 36 π, 15 δ, 4 φ", "spin": 2, "S²": 2.11, "highest_filled_level_eV": -3.15, "dipole_D": -2.21, "spin_in_other_methods": {"Hartree–Fock": 4}, "next_configuration_eV": 0.01, "starts_tried": 21}, {"distance_Å": 2.0, "screening": 5.6e-05, "electrons": "34 σ, 36 π, 14 δ, 4 φ", "spin": 4, "S²": 6.05, "highest_filled_level_eV": -3.98, "dipole_D": 0.06, "next_configuration_eV": 0.52, "starts_tried": 22}, {"distance_Å": 2.2, "screening": -0.000148, "electrons": "34 σ, 36 π, 14 δ, 4 φ", "spin": 4, "S²": 6.06, "highest_filled_level_eV": -4.11, "dipole_D": -0.15, "next_configuration_eV": 0.41, "starts_tried": 21}, {"distance_Å": 2.4, "screening": -0.000241, "electrons": "34 σ, 36 π, 14 δ, 4 φ", "spin": 4, "S²": 6.08, "highest_filled_level_eV": -4.27, "dipole_D": -0.47, "next_configuration_eV": 0.27, "starts_tried": 22}]}, "convergence_with_the_basis": [{"distance_Å": 0.4, "r²SCAN_eV": {"double_zeta": 2586.4, "triple_zeta": 2560.8, "quadruple_zeta": 2557.1}, "triple_over_quadruple_in_%": 0.1}, {"distance_Å": 0.8, "r²SCAN_eV": {"double_zeta": 268.1, "triple_zeta": 264.4, "quadruple_zeta": 263.7}, "triple_over_quadruple_in_%": 0.3}, {"distance_Å": 1.3, "r²SCAN_eV": {"double_zeta": 29.27, "triple_zeta": 28.7, "quadruple_zeta": 28.6}, "triple_over_quadruple_in_%": 0.4}, {"distance_Å": 1.8, "r²SCAN_eV": {"double_zeta": 3.105, "triple_zeta": 3.112, "quadruple_zeta": 3.087}, "triple_over_quadruple_in_%": 0.8}], "against_VASP": {"about": "How close VASP's PAW files can come. These are other runs than those above: r²SCAN without spin and with Fermi smearing of 0.3 eV, for the pair and its atoms, so that both codes treat spin and occupations alike. The values are free energies. VASP had its PBE-made files, a cubic box of 11 Å and the stated cutoff. Its error is against PySCF with all electrons, and includes those of its frozen cores, its overlapping spheres, its cutoff and its box, and that of PySCF's basis. The box's reached 3.5% in tests with Cs, at 3 eV. VASP's error is given as a percentage only where the all-electron repulsion is over 3 eV. A null is a run that didn't converge or finish, as VASP's may not where its spheres overlap far.", "values": [{"distance_Å": 0.9, "all_electrons_eV": 165.9, "VASP_eV": {"Mg and Os at 400 eV": 45.22, "Mg_pv and Os_pv at 500 eV": 194.3, "Mg_sv_GW and Os_sv_GW at 900 eV": 193.7}, "error_in_%": {"Mg and Os at 400 eV": -72.7, "Mg_pv and Os_pv at 500 eV": 17.1, "Mg_sv_GW and Os_sv_GW at 900 eV": 16.8}}, {"distance_Å": 1.0, "all_electrons_eV": 104.8, "VASP_eV": {"Mg and Os at 400 eV": 33.58, "Mg_pv and Os_pv at 500 eV": 121.9, "Mg_sv_GW and Os_sv_GW at 900 eV": 117.4}, "error_in_%": {"Mg and Os at 400 eV": -68.0, "Mg_pv and Os_pv at 500 eV": 16.3, "Mg_sv_GW and Os_sv_GW at 900 eV": 12.0}}, {"distance_Å": 1.1, "all_electrons_eV": 66.1, "VASP_eV": {"Mg and Os at 400 eV": 25.41, "Mg_pv and Os_pv at 500 eV": 76.14, "Mg_sv_GW and Os_sv_GW at 900 eV": 71.21}, "error_in_%": {"Mg and Os at 400 eV": -61.6, "Mg_pv and Os_pv at 500 eV": 15.2, "Mg_sv_GW and Os_sv_GW at 900 eV": 7.7}}, {"distance_Å": 1.2, "all_electrons_eV": 41.81, "VASP_eV": {"Mg and Os at 400 eV": 19.47, "Mg_pv and Os_pv at 500 eV": 47.36, "Mg_sv_GW and Os_sv_GW at 900 eV": 43.76}, "error_in_%": {"Mg and Os at 400 eV": -53.4, "Mg_pv and Os_pv at 500 eV": 13.3, "Mg_sv_GW and Os_sv_GW at 900 eV": 4.6}}, {"distance_Å": 1.3, "all_electrons_eV": 26.73, "VASP_eV": {"Mg and Os at 400 eV": 14.92, "Mg_pv and Os_pv at 500 eV": 29.42, "Mg_sv_GW and Os_sv_GW at 900 eV": 27.55}, "error_in_%": {"Mg and Os at 400 eV": -44.2, "Mg_pv and Os_pv at 500 eV": 10.1, "Mg_sv_GW and Os_sv_GW at 900 eV": 3.1}}, {"distance_Å": 1.4, "all_electrons_eV": 17.3, "VASP_eV": {"Mg and Os at 400 eV": 11.21, "Mg_pv and Os_pv at 500 eV": 18.38, "Mg_sv_GW and Os_sv_GW at 900 eV": 17.76}, "error_in_%": {"Mg and Os at 400 eV": -35.2, "Mg_pv and Os_pv at 500 eV": 6.2, "Mg_sv_GW and Os_sv_GW at 900 eV": 2.7}}, {"distance_Å": 1.5, "all_electrons_eV": 11.11, "VASP_eV": {"Mg and Os at 400 eV": 8.045, "Mg_pv and Os_pv at 500 eV": 11.53, "Mg_sv_GW and Os_sv_GW at 900 eV": 11.42}, "error_in_%": {"Mg and Os at 400 eV": -27.6, "Mg_pv and Os_pv at 500 eV": 3.8, "Mg_sv_GW and Os_sv_GW at 900 eV": 2.8}}, {"distance_Å": 1.6, "all_electrons_eV": 6.841, "VASP_eV": {"Mg and Os at 400 eV": 5.335, "Mg_pv and Os_pv at 500 eV": 7.103, "Mg_sv_GW and Os_sv_GW at 900 eV": 7.026}, "error_in_%": {"Mg and Os at 400 eV": -22.0, "Mg_pv and Os_pv at 500 eV": 3.8, "Mg_sv_GW and Os_sv_GW at 900 eV": 2.7}}, {"distance_Å": 1.8, "all_electrons_eV": 1.752, "VASP_eV": {"Mg and Os at 400 eV": 1.403, "Mg_pv and Os_pv at 500 eV": 1.897, "Mg_sv_GW and Os_sv_GW at 900 eV": 1.784}}, {"distance_Å": 2.0, "all_electrons_eV": -0.632, "VASP_eV": {"Mg and Os at 400 eV": -0.717, "Mg_pv and Os_pv at 500 eV": -0.587, "Mg_sv_GW and Os_sv_GW at 900 eV": -0.635}}, {"distance_Å": 2.2, "all_electrons_eV": -1.622, "VASP_eV": {"Mg and Os at 400 eV": -1.64, "Mg_pv and Os_pv at 500 eV": -1.607, "Mg_sv_GW and Os_sv_GW at 900 eV": -1.628}}]}, "notes_on_the_results": {"doubts": ["At 0.9 Å a coupled-cluster amplitude is over 0.25, so one determinant describes the pair poorly, and MP2 and CCSD(T) are less sure there."]}, "run_times": ["a free atom's levels in PySCF, in r²SCAN and then Hartree–Fock, to choose its frozen core, 2 runs (1 atoms): 2 to 20 s each on 16 vCPUs (AMD EPYC).", "all-electron runs of a free atom in PySCF: a search of its configurations in r²SCAN, and then LDA, PBE0, ωB97M-V, Hartree–Fock, MP2 and CCSD(T), 2 runs (1 atoms): 7 to 340 s each on 16 vCPUs (Intel Xeon).", "all-electron runs of the pair at each distance in PySCF: a search of its configurations in r²SCAN, and then LDA, PBE0, ωB97M-V, Hartree–Fock, MP2 and CCSD(T) (2 atoms): 4,126 s on 32 vCPUs (AMD EPYC).", "a search of the pair's configurations, in all-electron Hartree–Fock in PySCF (2 atoms): 3,520 s on 16 vCPUs (AMD EPYC).", "all-electron runs of a free atom in PySCF, from each high-spin filling of its s and d orbitals: r²SCAN, LDA, PBE0, ωB97M-V, Hartree–Fock, MP2 and CCSD(T) (1 atoms): 631 s on 16 vCPUs (AMD EPYC).", "all-electron r²SCAN single points without spin in PySCF, of the pair and its atoms (2 atoms): 194 s on 16 vCPUs (AMD EPYC)."]}